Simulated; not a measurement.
{"material": "A monolayer of AgInP₂Se₆, of CuInP₂S₆'s type", "series": ["A monolayer of AgInP₂Se₆: the biaxial strain changes", "Monolayers of CuInP₂S₆'s type, with X, In and Se: the element X changes", "Monolayers of CuInP₂S₆'s type, with Ag, X and Se: the element X changes"], "method": "Plane-wave PAW DFT in VASP, with static nuclei and a dipole correction, for a free-standing layer. It's relaxed in r²SCAN+rVV10 at 500 eV and 6×6 k-points, and everything is relaxed again in each of r²SCAN, PBEsol and LDA. The polar form's lattice is relaxed. HSE06 gives single points on the r²SCAN+rVV10 structures, at 350 eV and 3×3 k-points. Levels are generalised Kohn–Sham ones, on the mesh and the lines of symmetry, or for HSE06 on its mesh and at the main method's edges and valleys. Spin–orbit coupling is left out unless it's named, and starts with spin were tried in r²SCAN+rVV10. The layer's type of structure is assumed, and it may never have been made in that form. The polar form is tested by shaking it and relaxing it again without symmetry, in one cell. A reversal is the same in every cell, on the polar form's lattice. Its path is a climbing-image elastic band without symmetry, by way of the lowest of several forms that lie midway between the polarities. Any other of those that lies under that band's top gets a band too, and the lowest top, to within 1%, is the barrier. It's tested for a lower way beside it, by its curvatures or, if it's a midway form, by a shake. HSE06's barrier is only the highest of its energies at the summits and wells of r²SCAN+rVV10's path, and not its own saddle's. Real layers switch by nuclei and moving walls, so the barrier gives no coercive field or Curie temperature. The FFT grids are set by hand, so that compared runs share them, and VASP warns wherever one is under its accurate size.", "definitions": "The cell is hexagonal, with 10 atoms. The polar shift is the height of the mobile ion (Cu or Ag) over the middle of the chalcogens' two planes. The potential's step is the electrostatic potential in the vacuum above less that below, and so is positive where the dipole points up. An electron's vacuum level is that much higher below than above. The polarisation is the dipole per area, which is ε₀ times the step. The barrier is the top of the path over the polar form, with that form's lattice held.", "known_errors": ["Against measurements, r²SCAN+rVV10's mean absolute error, as a share of their mean, is 0.4% for lattice constants (16 values; 8% in changes between like cases, with 15 of 16 the right way; mark met); 21% for polar displacements in the types of NbOI₂ and CuInP₂S₆ (8 values, mostly too low; 33% in changes between like cases, with 5 of 5 the right way; mark missed); 5% for the metals' pairing in NbOI₂'s type (3 values, mostly too high; 16% in changes between like cases, with 3 of 3 the right way; mark met); and it's right on whether one cell is polar, antipolar or centred for 17 of 17 compounds (mark met). The marks are our own, and were set beforehand. Nearly all those measurements are of bulk crystals, and some at room temperature. They don't include the lattices of SnS, SnSe, GeS or GeSe, on which the methods differ far more.", "Polarisations and barriers weren't checked against measurements. In an early sample of these monolayers, r²SCAN+rVV10's barriers differ from the RPA's by 4.6% (4 cases, mostly above, and 8% at worst). A barrier depends steeply on the lattice. Repeats with other shakes and four times the search found no lower form, and moved the relaxed barriers by up to 0.2 meV a cell in SnS, GeSe and In₂Se₃, and 2.5 meV (0.9%) in CuInP₂S₆.", "In an early sample, Quantum ESPRESSO differs from VASP by 0.1% (2 cases, mostly below, and 0.8% at worst) in the polarisation, and 3.0% (2 cases, and 47% at worst) in the barrier. Each such percentage is the sum of the differences' sizes over the sum of the values'. A later case can differ by more than the sample's worst.", "Band edges and gaps weren't checked against measurements. These methods' gaps, HSE06's included, are usually under a free layer's quasiparticle gap."], "verdict": {"r²SCAN+rVV10": "It has no polar well of 0.1 meV a cell or more.", "r²SCAN": "It has no polar well of 0.1 meV a cell or more.", "PBEsol": "It has no polar well of 0.1 meV a cell or more.", "LDA": "The polar form is a local minimum.", "methods_agree_on_whether_it_has_a_stable_polar_form": "no"}, "form_relaxed_from_a_polar_start": {"r²SCAN+rVV10": {"lattice_A": [6.49], "thickness_A": 3.53, "polar_shift_A": -0.007}, "r²SCAN": {"lattice_A": [6.526], "thickness_A": 3.53, "polar_shift_A": 0.0}, "PBEsol": {"lattice_A": [6.446], "thickness_A": 3.52, "polar_shift_A": -0.002}, "LDA": {"lattice_A": [6.376], "thickness_A": 3.48, "polar_shift_A": 0.235}, "r²SCAN+rVV10_bonds_A": ["Ag: 3 Se at 2.86, 3 Se at 2.87", "In: 6 Se at 2.77"], "polarisation_pC_per_m": {"LDA": -0.04}, "potential's_step_V": {"r²SCAN+rVV10": -0.001, "r²SCAN": 0.001, "PBEsol": 0.0, "LDA": -0.004, "HSE06": -0.001}, "gap_eV": {"r²SCAN+rVV10": 1.31, "r²SCAN": 1.292, "PBEsol": 0.904, "PBEsol with spin–orbit coupling": 0.878, "LDA": 0.891, "HSE06": 1.853}, "valence_and_conduction_edges_against_the_vacuum_above_eV": {"r²SCAN+rVV10": [-5.603, -4.293], "r²SCAN": [-5.631, -4.339], "PBEsol": [-5.286, -4.382], "PBEsol with spin–orbit coupling": [-5.251, -4.373], "LDA": [-5.466, -4.576], "HSE06": [-5.971, -4.118]}, "their_places": {"r²SCAN+rVV10": ["K", "Γ"], "PBEsol with spin–orbit coupling": ["K", "Γ"], "HSE06": ["K", "Γ"]}}, "other_forms'_energies_on_that_lattice_meV_per_cell": {"with no polar shift": {"r²SCAN+rVV10": -0.01, "r²SCAN": -0.02, "PBEsol": 0.0, "LDA": 1.87}, "with the mobile ion in the middle plane, moved towards the other metal": {"LDA": "relaxes to no shift"}, "with the mobile ion in the middle plane, moved towards the phosphorus": {"LDA": "relaxes to no shift"}, "antipolar, with alternate rows of cells reversed": {"LDA": "doesn't stay antipolar"}}, "other_forms'_energies_on_their_own_lattices_meV_per_cell": {"with no polar shift": {"r²SCAN+rVV10": -0.01, "r²SCAN": -0.02, "PBEsol": 0.0, "LDA": 1.8}}, "reversal_with_the_lattice_held": {"barrier_meV_per_cell": {"LDA": 1.88}, "route": {"LDA": "By the form with no polar shift, which is its top to within 0.5 meV."}}, "other_forms_in_larger_cells": {"search": "The learned potential PET-MAD relaxed 96 shaken starts in cells of 1×1, 2×1 and 1×2, on the polar form's lattice. It found no other form lower than 10 meV an atom above the polar one."}, "r²SCAN+rVV10_structure_relaxed_from_a_polar_start": {"cell_A": [[5.6203, -3.2449, 0.0], [5.6203, 3.2449, 0.0], [0.0, 0.0, 18.0]], "fractional_positions": {"Ag": "0.3333 0.3333 0.4996", "In": "0.6667 0.6667 0.5001", "P": "0.0000 0.0000 0.5628; 0.0000 0.0000 0.4372", "Se": "0.9879 0.3291 0.5981; 0.6834 0.3295 0.4018; 0.6830 0.9879 0.5981; 0.9871 0.6834 0.4018; 0.3291 0.6830 0.5981; 0.3295 0.9871 0.4018"}}, "run_times": ["r²SCAN+rVV10 relaxation in VASP, 2 runs (10 atoms): 453 to 1,775 s each on 16 vCPUs (AMD EPYC).", "r²SCAN+rVV10 single point and bands in VASP (10 atoms): 200 s on 32 vCPUs (AMD EPYC).", "r²SCAN+rVV10 relaxation in VASP, 2 runs (10 atoms): 162 to 212 s each on 8 vCPUs (AMD EPYC).", "r²SCAN+rVV10 relaxation in VASP (10 atoms): 1,197 s on 32 vCPUs (AMD EPYC).", "r²SCAN relaxation in VASP (10 atoms): 1,806 s on 16 vCPUs (AMD EPYC).", "r²SCAN single point and bands in VASP (10 atoms): 157 s on 32 vCPUs (AMD EPYC).", "r²SCAN relaxation in VASP, 2 runs (10 atoms): 95 to 143 s each on 8 vCPUs (AMD EPYC, Intel Xeon).", "r²SCAN relaxation in VASP (10 atoms): 624 s on 32 vCPUs (Intel Xeon).", "PBEsol relaxation in VASP, 3 runs (10 atoms): 50 to 1,349 s each on 8 vCPUs (AMD EPYC).", "PBEsol single point and bands in VASP (10 atoms): 139 s on 16 vCPUs (AMD EPYC).", "PBEsol single point and bands with spin–orbit coupling in VASP (10 atoms): 702 s on 32 vCPUs (AMD EPYC).", "PBEsol relaxation in VASP (10 atoms): 750 s on 16 vCPUs (AMD EPYC).", "LDA relaxation in VASP, 5 runs (10 atoms): 201 to 1,078 s each on 8 vCPUs (AMD EPYC, Intel Xeon).", "LDA single point and bands in VASP (10 atoms): 255 s on 16 vCPUs (AMD EPYC).", "LDA relaxation in VASP, 4 runs (10 to 20 atoms): 498 to 1,327 s each on 16 vCPUs (AMD EPYC).", "LDA elastic band in VASP (10 atoms): 2,161 s on 32 vCPUs (AMD EPYC).", "HSE06 single point in VASP (10 atoms): 218 s on 32 vCPUs (AMD EPYC).", "r²SCAN+rVV10 single points with spin in VASP (10 atoms): 252 s on 16 vCPUs (AMD EPYC).", "a search for other forms with the learned potential PET-MAD (20 atoms): 144 s on 16 vCPUs (AMD EPYC)."]}